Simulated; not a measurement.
{"formula": "MgHfCoRh", "space_group": "P4mm", "property": "magnetocrystalline anisotropy and orbital moments", "method": {"name": "r²SCAN with spin–orbit coupling, in the projected form, by second variation, summed by tetrahedra", "program": "dft", "known_error": "On 20 ferromagnetic metals in our tests, given their measured structures and orders, it had the measured easy direction for 16 and the anisotropy constant within a factor of two for 10, but another order can reverse its sign. r²SCAN has no unique form for spins that can tilt. On 60 random magnets with small cells, in the DFT code but with smearing, older PAW data and coarser k-meshes, the spin–orbit part in its multicollinear form, which we trust less, differed from the projected form's by a median of 21%, and had the other sign for 6. In the projected form, second variation came within 10% of self-consistent runs for 56 of the 58 of those that had both."}, "notes": ["With so heavy an element, second variation can be a third off a self-consistent result.", "The anisotropy is for 0 K, and includes the dipolar energy. We haven't tested the orbital moments against measurements.", "The remaining notes are on the crystal's structure and ground state.", "r²SCAN puts the magnetic metals Cr, Fe and Co too low in energy beside many of their compounds, so one that has been made can seem unstable, most of all where that element is among its competing phases.", "r²SCAN can give a metal moments that are too large, or that the real one lacks, and can choose the wrong order."], "structure": {"cell": {"a": 3.169, "c": 6.164}, "sites": [["Mg", "1a", 0, 0, 0], ["Hf", "1a", 0, 0, 0.4877], ["Co", "1b", 0.5, 0.5, 0.2514], ["Rh", "1b", 0.5, 0.5, 0.742]], "relaxed_in": "r²SCAN", "starting_structure": "a calculated one from the Alexandria database"}, "values": {"anisotropy_constant_MJ_per_m3": 0.3, "anisotropy_energy_meV_per_magnetic_atom": 0.12, "easy_axis": "c", "direction_is_clear_of_the_k_point_error": true, "orbital_moments_μB": {"spins along c": {"Hf": -0.014, "Co": 0.047, "Rh": 0.0}, "spins along a": {"Hf": -0.015, "Co": 0.043, "Rh": 0.006}}}, "ground_state": {"method": "r²SCAN", "program": "dft", "energy_above_hull_meV_per_atom": 63, "magnetic_order": "antiferromagnetic"}, "notes_on_the_results": {"notes": ["In the calculated order, spins are parallel out to 4.48 Å, and opposed in all of the Co–Co pairs at 6.16 Å and in none at 6.34 Å. The real crystal's pattern can be another.", "Spin–orbit coupling is added to the collinear state by second variation. In r²SCAN the spin moments within atomic spheres are Mg ±0.04, Hf ±0.14, Co ±1.12, Rh ±0.05 μB.", "The easy axis is c. Spins at right angles to it, along a, cost 0.117 meV per magnetic atom more, so K = 0.304 MJ/m³, to within about 0.137 from the k-points and how they are summed.", "In meV per magnetic atom, the energy along a less that along c is made of +0.223 from spin–orbit coupling in second variation with smearing, −0.101 from removing the smearing and −0.004 from the dipolar fields between the atoms (without a sample's shape). Half the change in each element's spin–orbit energy is Mg +0.001, Hf +0.234, Co −0.018, Rh +0.055. That splits what two elements cause together equally between them, and would add up to the first part if second order were exact.", "Orbital moments are means over a site's atoms, projected on orthogonalised (Löwdin) atomic orbitals, in second variation, and positive where parallel to the atom's spin.", "The dipolar part is summed over the spin density of the run without spin–orbit coupling. It leaves out each atom's field on itself, taking an atom to be all the points that lie nearest to it. With touching spheres as the atoms, it would be −0.003 meV per magnetic atom, in place of −0.004.", "In its projected form, r²SCAN sees the spin density only along the direction that is being tested, so a tilt of the spins away from that direction has no exchange field.", "The finest k-mesh has 7,776 points. The directions' energies are summed on it by tetrahedra, which have no smearing but converge more slowly with the k-mesh. The density, the spin and orbital moments and the elements' shares have a Gaussian smearing of 0.1 eV. The PAW data and the cutoff, of 561 eV, are the defaults of the DFT code."]}, "run_times": {"this_property": ["r²SCAN single point (8 atoms, 288 k-points, spin-polarised): 73 s on 4 vCPUs (Intel Xeon).", "NumPy and SciPy, dipolar sum over the spin density: 22 s on 4 vCPUs (Intel Xeon).", "r²SCAN single point with force-theorem magnetic anisotropy, continued from the converged state, 2 runs (8 atoms, 288 k-points, spin-polarised): 6.6 min (2,304-point k-mesh for the non-self-consistent bands) and 14 min (7,776-point k-mesh for the non-self-consistent bands) on 4 vCPUs (Intel Xeon).", "Together these used 90 vCPU-minutes."]}}